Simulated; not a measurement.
{"formula": "InGaP2", "space_group": "I-42d", "property": "point defect", "of": {"defect": "Ga vacancy"}, "method": {"name": "HSE06 supercell at one k-point, with the atoms held where r²SCAN left them after a search in PBEsol, and corrected for its size", "program": "VASP 6.6.1, with our DFT code for the band gap and the permittivities, and pydefect 0.10.1 for the correction", "known_error": "This sort of defect wasn't checked systematically, but donors' levels deeper than 0.1 eV were 0.3 eV from measured ones on average, and anion vacancies' 0.5 eV."}, "notes": ["Charges from +3 to −3 were calculated, in a supercell of 48 atoms whose images lie 10.6 Å apart. There, at one mean-value k-point, away from Γ, VASP relaxed 40 defect structures with PBEsol, and then, with r²SCAN, the best at each charge that the defect held. A relaxation stops, often at its first step in the second functional, once it is predicted to gain under 4 meV more in the first or 8 meV in the second, and that gain is counted. One that runs out of steps may have up to 50 meV left. The size correction (after Kumagai and Oba) uses a static permittivity of 12.1 to 12.2 by axis.", "At a charge of −1 or above, the vacancy's holes can bond the anions around it in many ways. So further starting structures brought those anions together, or moved one towards the empty site. The most promising new structures, if any, were also relaxed in r²SCAN, and count where it finds them clearly lower. A still lower one isn't ruled out.", "The remaining notes are on the crystal's structure and ground state.", "The gap in r²SCAN is typically 20 to 30% too narrow, by our tests."], "caution": "Some of these results are doubtful; see the notes after them.", "structure": {"cell": {"a": 5.69, "c": 11.279}, "sites": [["In", "4a", 0, 0, 0], ["Ga", "4b", 0, 0, 0.5], ["P", "8d", 0.2771, 0.25, 0.125]], "relaxed_in": "r²SCAN", "starting_structure": "a calculated one from the Alexandria database"}, "values": {"host_band_gap_eV": 1.97, "stable_charges": null, "transition_levels": [{"charges": "+3/+1", "above_valence_band_eV": 0.3, "below_conduction_band_eV": 1.66}, {"charges": "+1/-3", "above_valence_band_eV": null, "below_conduction_band_eV": null}]}, "ground_state": {"method": "r²SCAN", "program": "our DFT code", "energy_above_hull_meV_per_atom": 12, "magnetic_order": "none"}, "notes_on_the_results": {"notes": ["VASP then ran HSE06 on seven of the defect's structures and on the perfect cell, with the atoms held. Those are the states that were stable in r²SCAN or might become so, and the hybrid hasn't tested any other charge. The valence-band top is the perfect cell's highest level, moved by r²SCAN's step from its k-point to the true top, and the gap of 2.0 eV is HSE06's by our DFT code.", "The study in r²SCAN has these doubts. The closed shell at a charge of −1 came out unstable beside a stable open one, from whose structure it wasn't started. So a lower form or spin of it may have been missed, and its energy and levels aren't settled. That charge may be the lowest in mid-gap, so the energy there isn't settled. The hybrid ran only on its structures, so a level beside a charge of −1 isn't settled here either.", "As the Fermi level rises through the gap, the defect's charge seems to go from +3 to +1, then −3. (+3/+1) lies 0.30 eV above the valence-band top and 1.66 eV below the conduction-band bottom. It takes more than one electron at once (negative U), and there the charge +2 lies 0.25 eV higher. (+1/−3) isn't settled, and came out 1.23 eV above the valence-band top and 0.73 eV below the conduction-band bottom. It takes more than one electron at once (negative U), and there the charge 0 lies 0.19 eV higher, −1 lies 0.36 eV higher and −2 lies 0.03 eV higher.", "Counting from the valence-band top, the study from r²SCAN's energies, in the same gap, has (+3/+1) at 0.21 eV; (+1/−2) at 1.12 eV; (−2/−3) at 1.26 eV. Not all of that study's levels are settled.", "At a charge of −3, its 4 nearest P (at first 2.37 Å away) move about 0.15 Å inwards. At a charge of +1, one P atom nearby moves 2.4 Å, into the empty site, and then has 3 P at 2.24 to 2.27 Å. At a charge of +3, one P atom nearby moves 2.3 Å, into the empty site, and then has 3 P at 2.25 Å.", "At a charge of +1 and +3 it has in effect become P on Ga's site beside a vacancy of P. No barrier to that change was calculated, so a plain vacancy may persist, with other levels. Only the nearest neighbours are listed, so longer bonds may be left out.", "The remaining notes are on the crystal's structure and ground state.", "Learned potentials relaxed some other structures of this formula and put them higher, and DFT didn't calculate them, so one may still be lower."]}, "run_times": {"this_property": ["Our DFT code, r²SCAN single point (8 atoms, 75 k-points): 7 s on 4 vCPUs (AMD EPYC).", "Our DFT code, HSE06 single point with band energies (8 atoms, 75 k-points, bands at 3 k-points): 41 s on 16 vCPUs (Intel Xeon).", "Our DFT code, r²SCAN single point with band energies (8 atoms, 5×5×5 k-mesh, bands at 4 k-points): 5 s on 4 vCPUs (AMD EPYC).", "Our DFT code, r²SCAN DFPT Γ-point phonons, permittivity and Born charges with their ground state (8 atoms, 75 k-points, 8×8×8 k-mesh for the density and further k-points of its own for the field's response): 34 s on 16 vCPUs (AMD EPYC).", "pydefect, finite-size charge corrections, 48 runs: 2 to 3 s each on 4 vCPUs, summing to 1.7 min.", "Its runs, timed or not, include those on the perfect crystal, and the semilocal search for the defect's structures."]}}